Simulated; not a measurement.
{"formula": "K3P6N11", "space_group": "P4_132", "property": "point defect", "of": {"defect": "interstitial K"}, "method": {"name": "r²SCAN supercell at one k-point, searched from several starting structures in PBEsol, relaxed in VASP, given its energies by single points in our DFT code, corrected for its size, and set against HSE06's band edges", "program": "VASP 6.6.1 for the supercells' structures, with our DFT code for their energies, our DFT code for the band edges and the permittivity, and pydefect 0.10.1 for the correction", "known_error": "This sort of defect wasn't checked systematically, but donors' levels deeper than 0.1 eV were 0.4 eV from measured ones on average, and anion vacancies' 0.6 eV; formation energies were 0.5 eV off for Schottky and Frenkel pairs, nearly all in halides, and a like calculation of neutral oxygen vacancies was 0.8 eV off. All those tests but the oxygen vacancies' had VASP's energies for the supercells, and not our DFT code's. The cells weren't relaxed again in our DFT code, which would usually change the energies only slightly. A capture's relaxation and emission peak are more sensitive to that."}, "notes": ["Charges from +1 to −1 were calculated, in a supercell of 80 atoms whose images lie 10.4 Å apart. There, at one mean-value k-point, away from Γ, VASP relaxed seven defect structures with PBEsol, and then, with r²SCAN, the best at each charge that the defect held. A relaxation stops, often at its first step in the second functional, once it is predicted to gain under 4 meV more in the first or 8 meV in the second, and that gain is counted. One that runs out of steps may have up to 50 meV left. The size correction (after Kumagai and Oba) uses a static permittivity of 8.5.", "The remaining notes are on the crystal's structure and ground state.", "The gap in r²SCAN is typically 20 to 30% too narrow, by our tests."], "caution": "Some of these results are doubtful; see the notes after them.", "structure": {"cell": {"a": 10.409}, "sites": [["K", "4a", 0.375, 0.375, 0.375], ["K", "8c", 0.7506, 0.7506, 0.7506], ["P", "24e", 0.0334, 0.8221, 0.5516], ["N", "8c", 0.2037, 0.2037, 0.2037], ["N", "12d", 0.125, 0.1976, 0.4476], ["N", "24e", 0.0139, 0.3556, 0.2791]], "relaxed_in": "r²SCAN", "starting_structure": "a calculated one from the Materials Project"}, "values": {"host_band_gap_eV": 5.39, "stable_charges": [1, 0], "transition_levels": [{"charges": "+1/0", "above_valence_band_eV": 5.1, "below_conduction_band_eV": 0.3}], "formation_energy_with_fermi_level_at_valence_band_top_eV": {"+1": -1.64, "0": 3.46, "-1": 9.46}, "formation_energy_with_fermi_level_in_mid_gap_eV": 1.06, "growth_for_these_energies": {"chemical_potentials_from_elements_at_0_K_eV": {"K": -0.93}, "in_equilibrium_with": ["solid K₃P₇ (structure by analogy)", "solid K₂P₃ from the Materials Project"]}, "unpaired_electrons": {"+1": 0, "0": 1}, "capture_of_a_carrier": {"charge_before": 0, "captures": "hole", "zero_phonon_line_eV": 5.1, "relaxation_energy_eV": 0.35, "mean_phonon_energy_meV": null, "huang_rhys_factor": null, "classical_barrier_to_nonradiative_capture_eV": null, "emission_peak_if_radiative_eV": 4.74, "emission_width_at_300_K_eV": null}}, "ground_state": {"method": "r²SCAN", "program": "our DFT code", "energy_above_hull_meV_per_atom": 0, "magnetic_order": "none"}, "notes_on_the_results": {"notes": ["Aligned by the mean electrostatic potential, HSE06's valence-band top lies 0.64 eV below r²SCAN's, and its conduction-band bottom 0.17 eV above r²SCAN's, whose gap is 4.58 eV with the supercell's settings. Unless it is said below, a deep level stays put while those edges move, so its depth changes by that edge's shift.", "The formation energies and levels are from single points in our DFT code with r²SCAN, at the same k-point, on the structures that VASP relaxed: the perfect cell's and the defect's at charges of +1, 0 and −1. The elements' energies are our DFT code's too, as the chemical potentials are. The structures, the spins, the orbitals that decide which states count and the relaxation that follows a capture are VASP's. So are r²SCAN's own gap and band edges above, and the energy by which the perfect crystal traps a carrier, which therefore compares only roughly with the energies here.", "At a charge of +1, it has 3 N at 2.64 Å and 2 K at 2.86 Å. At a charge of 0, with one unpaired electron and 50% of the atoms' spin on two K, it has 5 N at 2.71 to 3.29 Å, 2 K at 3.02 Å and 3 P at 3.19 to 3.26 Å, and one K atom has moved 1.5 Å away from it.", "By these energies the crystal can't form from N₂ at 1000 K and 1 bar (−1.03 eV for N), so the growth that needs the least of that gas is taken, whether or not it is the best. From its element at 0 K, whatever else that would form, it costs 0.93 eV less.", "At a charge of 0 the defect can capture a hole from the valence-band top, which frees 5.10 eV. The atoms then rearrange, by 26.5 amu^½ Å in mass-weighted distance, and give 0.35 eV to phonons, so the emission peaks at 4.74 eV. Of that relaxation, 0.31 eV is the correction for the cell's size, mostly for the ions' polarisation beyond it. The motion and its forces are only those within the cell. An atom moves by 1.5 Å or more, so that distance is too long if a like site lies nearer. They relax too little within the cell for the phonons' energy to be told from noise, so the band's width isn't given. As it came, that energy is 137 meV, for a Huang–Rhys factor of 2.6, which is only for information. The two states' parabolas cross 16.0 eV up, which is the classical barrier to capture without light. Any error in HSE06's gap passes into these energies. One pair of parabolas doesn't describe so long a move, so the phonons' energy, the Huang–Rhys factor and the barrier can't be trusted. With so little relaxation the barrier can't be told from noise either. The hole is taken from its band's edge, though by this method it first traps itself in this crystal, by 0.32 eV, which would lower the zero-phonon line by as much. In our tests in GaN, this method's emission peaks were 0.15 to 0.9 eV too low.", "With the Fermi level less than 1.64 eV above the valence-band top its energy is below zero, so it would form until it had pushed the Fermi level back.", "At a charge of −1, where it isn't stable, the last carriers may be the band's own, which only so small a cell holds near the defect. Only its likeliest places were calculated, so a lower one may have been missed. Only the nearest neighbours are listed, so longer bonds may be left out. HSE06 often makes so wide a gap too narrow, by a few tenths of an eV or, in the widest, by over 2 eV, so levels may lie further from one edge or both than is given, and one just inside the true gap may be missed. The edges' error also passes into the formation energies of charged states, and of those with a shallow or localised carrier."]}, "run_times": {"this_property": ["Our DFT code, r²SCAN single point (80 atoms, 3×3×3 k-mesh): 14 s on 16 vCPUs (Intel Xeon).", "Our DFT code, HSE06 single point (80 atoms, 4 k-points): 1.7 min on 32 vCPUs (Intel Xeon).", "Our DFT code, r²SCAN single point with band energies (80 atoms, 3×3×3 k-mesh, bands at 4 k-points): 13 s on 16 vCPUs (AMD EPYC).", "Our DFT code, r²SCAN DFPT Γ-point phonons, permittivity and Born charges with their ground state (80 atoms, 3×3×3 k-mesh, further k-points of its own for the field's response): 4.7 min on 16 vCPUs (AMD EPYC).", "pydefect, finite-size charge corrections, 9 runs: 2 to 4 s each on 4 vCPUs, summing to 25 s.", "Our DFT code, r²SCAN single point, 4 runs (1 k-point): from 19 s (81 atoms, charged cell) to 2.7 min (80 atoms) on 4 vCPUs (Intel Xeon), summing to 4.3 min.", "Its runs, timed or not, include those on the perfect crystal, and any on an element, but not those behind its hull of competing phases."]}}